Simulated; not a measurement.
{"formula": "HfTa5C4", "space_group": "C2/m", "property": "orbital make-up of the electronic states", "method": {"name": "r²SCAN, with Löwdin's projections of the states", "program": "our DFT code", "known_error": "In our tests on 61 crystals, our DFT code and VASP agreed within 0.05 eV on a centre and 1 point on a share nine times in ten, but another choice of orbitals often changes a share by 10 to 60% of itself, and typically moves a centre by 0.1 eV, or by 0.3 for an early metal's d and 0.7 for a metal's p."}, "notes": ["Our DFT code projects the states on free atoms' orbitals, made orthogonal by Löwdin's method, and our own script averages over energy, so counts and shares are approximate.", "A shell's centre is the mean energy of the middle 80% of its filled states, over all its element's atoms, and its marks are the means around their 10% and 90% points. Its count includes its share of the bonds, so a formally empty shell has one too.", "Energies are from the Fermi level, and states are counted down to −17 eV. A shell may have gaps between its marks, so its centre is a mean and needn't be a level. Weight in a distant band can pull a mark far out, and the centre too.", "Densities of states are of both spins, and are converged to about 5%, except beside narrow peaks and in dips. Those at the Fermi level are averaged over about 0.1 eV, so beside a steep edge they take in its tail.", "The rest of the states lies in shells that aren't named, such as most elements' outer s, or in no orbital, as between the atoms. Most metals' empty p shells aren't projected on, so their neighbours' counts and shares take in part of that weight.", "These states are calculated without spin–orbit coupling, which would split Hf 5d and Ta 5d."], "values": {"filled_shells": {"Hf 5d": {"electrons_per_atom": 3.0, "centre_eV": null, "lower_mark_eV": null, "upper_mark_eV": -1.5}, "Ta 5d": {"electrons_per_atom": 3.8, "centre_eV": -3.19, "lower_mark_eV": null, "upper_mark_eV": -0.6}, "C 2p": {"electrons_per_atom": 3.3, "centre_eV": -4.54, "lower_mark_eV": -6.5, "upper_mark_eV": -2.4}}, "states_at_the_fermi_level_per_eV_per_atom": 0.27, "mean_states_per_eV_per_atom_in_ranges_from_the_fermi_level": {"−1.5 to 0 eV": 0.43, "−0.3 to 0 eV": 0.34, "0 to 0.3 eV": 0.26, "0 to 1.5 eV": 0.36}, "shares_at_the_fermi_level_percent": {"Ta 5d": 79, "C 2p": 10, "Hf 5d": 7, "the rest": 4}, "states_at_the_fermi_level_per_eV_per_atom_of_its_element": {"Hf 5d": 0.18, "Ta 5d": 0.43, "C 2p": 0.07}}, "structure": {"cell": {"a": 13.739, "b": 3.132, "c": 6.286, "beta": 103.97}, "sites": [["Hf", "2a", 0, 0, 0], ["Ta", "2c", 0, 0, 0.5], ["Ta", "4i", 0.332, 0, 0.672], ["Ta", "4i", 0.3347, 0, 0.1577], ["C", "4i", 0.169, 0, 0.086], ["C", "4i", 0.496, 0, 0.7401]], "relaxed_in": "r²SCAN", "starting_structure": "a calculated one from the Alexandria database"}, "ground_state": {"method": "r²SCAN", "program": "our DFT code", "energy_above_hull_meV_per_atom": 107, "magnetic_order": "none"}, "notes_on_the_results": {"notes": ["Part of Hf 5d lies far down, among the s bands, which pull its lower mark down to −11.6 eV, and can pull its centre too, which comes out at −4.84 eV, so neither is given as a value.", "Part of Ta 5d lies far down, among the s bands, which pull its lower mark down to −8.3 eV, so that isn't given as a value.", "Within 1.5 eV of the Fermi level the density of states, per eV and atom and averaged over about 0.1 eV, is highest (0.53) at −0.95 eV. It stays above half of that from −2.98 to +0.08 eV, which reaches beyond those 1.5 eV. Within 1.5 eV of the Fermi level it is lowest (0.26) at +0.20 eV."]}, "run_times": {"this_property": ["Our DFT code, r²SCAN single point with density of states (10 atoms, 864 k-points, 4,851-point k-mesh for the density of states): 77 s on 16 vCPUs (AMD EPYC)."]}}